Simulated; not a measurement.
{"formula": "C11H9F2N3O", "space_group": "P-1", "property": "effective masses", "method": {"name": "r²SCAN+rVV10 without spin–orbit coupling or phonons, as the bare bands' conductivity masses, averaged over each edge's carriers at 300 K", "program": "The DFT code and BoltzTraP2 26.3.1"}, "notes": ["A carrier's mass is the harmonic mean over directions.", "The distance to the next band is the least at one k-point, among the states within 0.1 eV of the edge.", "A density-of-states mass gives the effective density of states at 300 K, and can lie under the conductivity mass where a band isn't parabolic.", "Values are capped at 50 mₑ. A heavier mass is only rough, and the interpolation's noise can make it far too light.", "Coordinates of k are in the reciprocal axes of the conventional cell.", "The remaining notes are on the crystal's structure and ground state.", "In a crystal of molecules, the gap in r²SCAN+rVV10 was typically 35 to 45% narrower than by G₀W₀ in our tests."], "caution": "Some of these results are doubtful; see the notes after them.", "structure": {"cell": {"a": 6.777, "b": 7.336, "c": 11.017, "alpha": 103.58, "beta": 89.84, "gamma": 110.63}, "sites": [["C", "2i", 0.0449, 0.2012, 0.2367], ["C", "2i", 0.0463, 0.2357, 0.1089], ["C", "2i", 0.0734, 0.2912, 0.868], ["C", "2i", 0.0943, 0.8092, 0.5551], ["C", "2i", 0.1195, 0.7431, 0.0816], ["C", "2i", 0.1276, 0.7687, 0.9613], ["C", "2i", 0.1354, 0.7895, 0.6857], ["C", "2i", 0.236, 0.2689, 0.0512], ["C", "2i", 0.253, 0.2976, 0.9314], ["C", "2i", 0.342, 0.8672, 0.3862], ["C", "2i", 0.4557, 0.6352, 0.3854], ["H", "2i", 0.0617, 0.298, 0.4866], ["H", "2i", 0.1014, 0.9612, 0.5588], ["H", "2i", 0.1584, 0.6481, 0.682], ["H", "2i", 0.258, 0.7497, 0.1339], ["H", "2i", 0.2818, 0.9097, 0.732], ["H", "2i", 0.3081, 0.9923, 0.3679], ["H", "2i", 0.371, 0.2702, 0.1042], ["H", "2i", 0.3981, 0.3206, 0.8853], ["H", "2i", 0.4589, 0.4662, 0.6371], ["O", "2i", 0.1927, 0.1682, 0.2779], ["N", "2i", 0.2542, 0.7743, 0.4745], ["N", "2i", 0.3252, 0.6237, 0.4754], ["N", "2i", 0.4712, 0.7827, 0.3271], ["F", "2i", 0.0873, 0.32, 0.7516], ["F", "2i", 0.3159, 0.802, 0.9128]], "relaxed_in": "r²SCAN+rVV10", "starting_structure": "a measured one from the Crystallography Open Database"}, "values": {"electron_mass_mₑ": 47, "electron_masses_by_direction_mₑ": {"at 10° from b": 22, "at 12° from a": "over 50", "at 7° from the normal to the ab plane": "over 50"}, "electron_density_of_states_mass_mₑ": 17, "effective_density_of_conduction_states_at_300_K_per_cm3": 1.7e+21, "conduction_bottom_at": "near k = (−0.37, 0.41, 0.19)", "distance_to_the_next_conduction_band_eV": 0.09, "hole_mass_mₑ": 14, "hole_masses_by_direction_mₑ": {"at 20° from [11−1]": 6.8, "at 25° from [111]": 17, "at 19° from [1−10]": "over 50"}, "hole_density_of_states_mass_mₑ": 12, "effective_density_of_valence_states_at_300_K_per_cm3": 1.1e+21, "valence_top_at": "near k = (0.29, −0.3, 0.21)", "distance_to_the_next_valence_band_eV": 0.0}, "ground_state": {"method": "r²SCAN+rVV10", "program": "dft", "energy_above_hull_meV_per_atom": 327, "magnetic_order": "none"}, "notes_on_the_results": {"notes": ["Electrons, whose edge lies at a point near k = (−0.37, 0.41, 0.19): 21.7 mₑ at 10° from b, 79 at 12° from a and 210 at 7° from the normal to the ab plane, with a harmonic mean of 47.2. Their density-of-states mass, with all bands and valleys, is 16.6 mₑ. At the edge's own wavevector, the next band lies 0.33 eV higher. Among the states within 0.1 eV of the edge, that vertical distance falls to about 0.09 eV.", "Holes, whose edge lies at a point near k = (0.29, −0.3, 0.21): 6.75 mₑ at 20° from [11−1], 17.2 at 25° from [111] and 120 at 19° from [1−10], with a harmonic mean of 14.0. Their density-of-states mass, with all bands and valleys, is 12.4 mₑ. At the edge's own wavevector, the next band lies 0.11 eV lower. Among the states within 0.1 eV of the edge, that vertical distance falls to zero.", "HSE06 puts the valence top at Γ, so the holes' masses may differ from these.", "The remaining notes are on the crystal's structure and ground state.", "Its volume ends 8% smaller than in the measured structure from which it began. The calculation leaves out thermal and zero-point expansion."], "on_the_method": {"known_error": "We have no test on crystals of molecules or on bands as narrow as its electrons' and holes', whose masses depend strongly on the functional, and whose real carriers often hop as small polarons."}}, "run_times": {"this_property": ["r²SCAN+rVV10 single point with band energies, 5 runs (52 atoms, 18 k-points): from 5 s (bands at 2 k-points) to 42 s (bands at 302 k-points) on 16 vCPUs (AMD EPYC), summing to 2.4 min.", "BoltzTraP2, band interpolation and Boltzmann transport (52 atoms, 8 bands, 327 irreducible k-points): 3 s on 4 vCPUs (AMD EPYC).", "Together these used 38 vCPU-minutes."]}}